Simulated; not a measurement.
{"material": "amorphous Al₀.₇Hf₀.₃O₁.₂N₀.₃ on monolayer MoS₂", "family": "amorphous insulators on monolayer channels", "design": {"channel": "MoS2", "host": "Al", "guest": "Hf", "share": 0.3, "nitrogen": 0.2}, "what": "one cell of amorphous Al₀.₇Hf₀.₃O₁.₂N₀.₃", "formula": "Al32Hf14N14O55", "method": "Quenched from the melt with the learned potential PET-MAD, which also gave the vibrations, and relaxed with its cell in r²SCAN (our DFT code). The gap with vibrations is from one snapshot, so its difference from the gap at rest is noisy. A gap is at Γ. It passes over one filled level for every 20 anions, and up to as many empty ones that are spread over fewer than ten atoms. Our DFT code is version 0.2.0, and VASP is version 6.6.1, in our patched build r10. PET-MAD gives forces in two ways, as the gradient of its energy and by a quicker direct prediction, which needn't agree with it. This cell was quenched with the gradient, and the glasses in the method's own check against measurements with the direct forces. The optical permittivity is from r²SCAN in VASP.", "check_against_measurements": {"summary": "This method failed its check, against 20 barriers for holes by photoemission on MoS₂ and WS₂ of one or more layers. A change of insulator was 1.31 eV off (root mean square), where 0.5 was allowed and predicting no change gives 1.28. The values were 1.0 eV off, and the worst, one each of TiO₂ and ZnO, 2.5 eV. Three changes of channel on silica were 0.95 eV off, against 0.57. Six conduction edges by internal photoemission were from 0.4 eV too low to 1.4 eV too high. These figures are from before hydrogen was tethered to the anions in the melt. The channel's gap, which the barrier for electrons subtracts, is unchecked, as are the density, the permittivity and the bonds.", "properties": {}}, "caveats": ["By our own rule, a cell is partly crystallised if its cations' strongest Bragg peak is over half a perfect crystal's. Glassy ones have 0.15 to 0.4 of it, and some lie between.", "The hybrid's gaps of these glasses can miss those of real films by about 2 eV either way. Silica's is 9.9 eV against a measured 8.9 (Afanas'ev and Stesmans, 2000)."], "quench_ps": 13.8, "partly_crystallised": false, "density_g_cm3": 5.368, "optical_permittivity_zz": 3.614, "gap_ev": {"r2scan": 3.661, "hse06": 4.506, "dielectric_dependent_pbe0": 5.468, "dielectric_dependent_pbe0_with_vibrations": 5.255}, "cations": {"Al": {"anions_around": 4.406, "median_bond_angstrom": 1.83}, "Hf": {"anions_around": 6.143, "median_bond_angstrom": 2.12}}, "largest_force_left_ev_angstrom": 0.048, "structure_from_learned_potential": {"lattice_angstrom": [[11.144, 0.0, 0.0], [0.0, 11.144, 0.0], [0.0, 0.0, 11.144]], "sites_fractional": [["N", 0.9332, 0.1902, 0.9569], ["Al", 0.8711, 0.7617, 0.7866], ["N", 0.484, 0.7237, 0.8768], ["O", 0.846, 0.5258, 0.1263], ["Al", 0.8437, 0.5768, 0.9814], ["O", 0.4965, 0.4651, 0.89], ["Hf", 0.2904, 0.5519, 0.5102], ["Hf", 0.4227, 0.8125, 0.3766], ["Al", 0.6431, 0.7095, 0.8985], ["O", 0.4301, 0.1479, 0.4059], ["O", 0.2095, 0.0966, 0.8986], ["Al", 0.4021, 0.5945, 0.9271], ["O", 0.5185, 0.2363, 0.1946], ["Hf", 0.1829, 0.9174, 0.9341], ["O", 0.1183, 0.0985, 0.1141], ["Hf", 0.5, 0.3761, 0.0687], ["Al", 0.6794, 0.9519, 0.7535], ["Al", 0.2954, 0.0888, 0.486], ["N", 0.7665, 0.3079, 0.7813], ["Hf", 0.1717, 0.6673, 0.7659], ["N", 0.2152, 0.1499, 0.3439], ["N", 0.2522, 0.8586, 0.7692], ["O", 0.0513, 0.3709, 0.2715], ["O", 0.9336, 0.4713, 0.9009], ["O", 0.6425, 0.3188, 0.9751], ["Hf", 0.9424, 0.8193, 0.3074], ["O", 0.3626, 0.2911, 0.9776], ["O", 0.7478, 0.9836, 0.6114], ["Al", 0.6982, 0.7169, 0.4489], ["O", 0.5673, 0.4843, 0.217], ["O", 0.7279, 0.5689, 0.8716], ["Al", 0.1885, 0.1377, 0.7423], ["N", 0.3192, 0.125, 0.645], ["O", 0.9751, 0.7511, 0.1421], ["O", 0.1506, 0.3359, 0.0291], ["O", 0.4112, 0.4635, 0.607], ["O", 0.9037, 0.7178, 0.9336], ["Al", 0.6608, 0.4466, 0.3396], ["Hf", 0.0318, 0.3257, 0.8873], ["N", 0.709, 0.7676, 0.0397], ["O", 0.2964, 0.3471, 0.2341], ["Al", 0.3701, 0.1983, 0.2629], ["Al", 0.0657, 0.0849, 0.3721], ["O", 0.9942, 0.3597, 0.7098], ["Al", 0.2044, 0.9917, 0.2078], ["Al", 0.4167, 0.8627, 0.8303], ["Hf", 0.8376, 0.4675, 0.7293], ["O", 0.1909, 0.2935, 0.7835], ["O", 0.8737, 0.9389, 0.4328], ["O", 0.7564, 0.1555, 0.0993], ["O", 0.3686, 0.9269, 0.9721], ["Al", 0.6167, 0.3787, 0.8181], ["O", 0.1778, 0.3874, 0.4786], ["O", 0.9125, 0.4863, 0.5495], ["Al", 0.2356, 0.1913, 0.0271], ["Al", 0.8252, 0.2229, 0.3908], ["O", 0.9309, 0.9033, 0.7605], ["O", 0.8369, 0.9314, 0.1776], ["O", 0.9695, 0.6489, 0.7331], ["O", 0.9415, 0.1541, 0.3024], ["Al", 0.2321, 0.4488, 0.1135], ["Al", 0.0555, 0.4172, 0.58], ["O", 0.0323, 0.0948, 0.7418], ["Al", 0.9231, 0.0462, 0.8544], ["Al", 0.422, 0.9685, 0.1137], ["N", 0.6882, 0.122, 0.3634], ["N", 0.3736, 0.5346, 0.0847], ["O", 0.517, 0.976, 0.761], ["O", 0.0787, 0.9457, 0.2973], ["Hf", 0.9322, 0.0923, 0.1192], ["O", 0.599, 0.1577, 0.6037], ["Hf", 0.349, 0.3743, 0.7983], ["O", 0.572, 0.9907, 0.1528], ["Al", 0.473, 0.1265, 0.7011], ["Al", 0.4466, 0.5963, 0.2216], ["N", 0.3699, 0.6303, 0.3673], ["Hf", 0.6632, 0.8288, 0.1954], ["O", 0.8, 0.3742, 0.3367], ["O", 0.6344, 0.57, 0.447], ["O", 0.7745, 0.731, 0.3074], ["Al", 0.5624, 0.4705, 0.5555], ["O", 0.335, 0.1051, 0.131], ["Al", 0.5708, 0.1973, 0.4532], ["Al", 0.1758, 0.3121, 0.3378], ["O", 0.1282, 0.5582, 0.6093], ["Al", 0.1182, 0.7148, 0.0888], ["N", 0.2733, 0.5398, 0.8337], ["Al", 0.7518, 0.1762, 0.6758], ["O", 0.0693, 0.8305, 0.5764], ["O", 0.5032, 0.7464, 0.2096], ["N", 0.6008, 0.8526, 0.4229], ["O", 0.1366, 0.7315, 0.9336], ["Al", 0.8698, 0.8274, 0.0435], ["O", 0.3116, 0.9238, 0.4863], ["O", 0.8084, 0.7232, 0.5614], ["Al", 0.7625, 0.2126, 0.9347], ["O", 0.2884, 0.7064, 0.5999], ["O", 0.1235, 0.5646, 0.142], ["O", 0.9647, 0.953, 0.9846], ["N", 0.0086, 0.6586, 0.3674], ["Hf", 0.9732, 0.663, 0.5443], ["O", 0.188, 0.8589, 0.1084], ["N", 0.7575, 0.0774, 0.8254], ["Al", 0.6398, 0.1286, 0.2013], ["O", 0.3502, 0.9232, 0.2512], ["O", 0.6511, 0.4719, 0.6797], ["Al", 0.2294, 0.8552, 0.6027], ["O", 0.7151, 0.8014, 0.7871], ["O", 0.5771, 0.3548, 0.4451], ["O", 0.0933, 0.066, 0.5236], ["Hf", 0.9671, 0.5202, 0.2492], ["O", 0.499, 0.2694, 0.7718], ["Hf", 0.9518, 0.9857, 0.5985], ["Al", 0.7131, 0.9764, 0.4543], ["O", 0.8528, 0.1839, 0.5469]]}, "structure_after_r2scan": {"lattice_angstrom": [[10.999, -0.312, -0.06], [-0.312, 11.036, -0.036], [-0.06, -0.036, 11.32]], "sites_fractional": [["N", 0.9351, 0.1947, 0.9556], ["Al", 0.8713, 0.7576, 0.7943], ["N", 0.4804, 0.7191, 0.8809], ["O", 0.8425, 0.5254, 0.1238], ["Al", 0.8452, 0.5689, 0.9802], ["O", 0.4935, 0.4653, 0.8973], ["Hf", 0.29, 0.5449, 0.5121], ["Hf", 0.4209, 0.8144, 0.3766], ["Al", 0.6404, 0.7047, 0.8972], ["O", 0.4275, 0.1494, 0.4114], ["O", 0.1974, 0.0922, 0.8975], ["Al", 0.3947, 0.5884, 0.936], ["O", 0.5205, 0.2361, 0.1986], ["Hf", 0.1899, 0.9127, 0.9281], ["O", 0.1146, 0.1093, 0.1189], ["Hf", 0.4957, 0.3719, 0.0719], ["Al", 0.6832, 0.9479, 0.7452], ["Al", 0.2846, 0.0849, 0.4891], ["N", 0.7648, 0.3099, 0.7903], ["Hf", 0.1758, 0.6588, 0.7659], ["N", 0.2096, 0.1386, 0.3436], ["N", 0.2615, 0.8497, 0.771], ["O", 0.0815, 0.3845, 0.2436], ["O", 0.9413, 0.4771, 0.901], ["O", 0.6407, 0.32, 0.9798], ["Hf", 0.9334, 0.8142, 0.307], ["O", 0.3663, 0.2774, 0.9729], ["O", 0.7635, 0.9851, 0.6082], ["Al", 0.6969, 0.7266, 0.4435], ["O", 0.566, 0.4879, 0.2238], ["O", 0.7202, 0.5589, 0.8797], ["Al", 0.1854, 0.1359, 0.7412], ["N", 0.3179, 0.1202, 0.6487], ["O", 0.9704, 0.7587, 0.1434], ["O", 0.1572, 0.3364, 0.0253], ["O", 0.4125, 0.4565, 0.6026], ["O", 0.8991, 0.7169, 0.9388], ["Al", 0.6643, 0.4546, 0.342], ["Hf", 0.0377, 0.3328, 0.887], ["N", 0.7022, 0.7756, 0.0342], ["O", 0.3038, 0.3399, 0.2411], ["Al", 0.371, 0.1952, 0.2688], ["Al", 0.0458, 0.0697, 0.3788], ["O", 0.9947, 0.3629, 0.712], ["Al", 0.2006, 0.0024, 0.2126], ["Al", 0.4237, 0.8594, 0.8347], ["Hf", 0.8418, 0.4667, 0.7283], ["O", 0.1898, 0.2899, 0.7828], ["O", 0.8908, 0.9647, 0.4252], ["O", 0.7565, 0.161, 0.0994], ["O", 0.3749, 0.9301, 0.9701], ["Al", 0.6226, 0.3895, 0.8296], ["O", 0.1598, 0.3764, 0.4731], ["O", 0.9037, 0.4825, 0.5488], ["Al", 0.2329, 0.19, 0.0273], ["Al", 0.8292, 0.2373, 0.3906], ["O", 0.9423, 0.8972, 0.7695], ["O", 0.8343, 0.9354, 0.1807], ["O", 0.9496, 0.6437, 0.7266], ["O", 0.9493, 0.1724, 0.3064], ["Al", 0.2138, 0.4463, 0.134], ["Al", 0.0434, 0.4085, 0.5755], ["O", 0.0252, 0.0955, 0.7314], ["Al", 0.9234, 0.0495, 0.8541], ["Al", 0.4137, 0.9653, 0.1179], ["N", 0.6916, 0.1284, 0.362], ["N", 0.3666, 0.526, 0.0897], ["O", 0.5204, 0.9713, 0.7555], ["O", 0.0746, 0.9398, 0.2935], ["Hf", 0.9306, 0.0992, 0.1177], ["O", 0.6032, 0.1524, 0.6034], ["Hf", 0.3543, 0.3681, 0.7975], ["O", 0.5676, 0.9925, 0.1547], ["Al", 0.4763, 0.1245, 0.7011], ["Al", 0.4416, 0.5912, 0.2256], ["N", 0.3674, 0.6259, 0.3708], ["Hf", 0.6572, 0.8333, 0.1871], ["O", 0.8108, 0.3903, 0.3293], ["O", 0.6395, 0.5741, 0.4532], ["O", 0.7601, 0.7305, 0.2988], ["Al", 0.5675, 0.4684, 0.558], ["O", 0.3307, 0.1015, 0.1338], ["Al", 0.5746, 0.1953, 0.4559], ["Al", 0.1716, 0.2992, 0.3334], ["O", 0.1241, 0.5542, 0.6059], ["Al", 0.1104, 0.721, 0.0841], ["N", 0.2713, 0.5321, 0.8306], ["Al", 0.7586, 0.1832, 0.6769], ["O", 0.0815, 0.8194, 0.5839], ["O", 0.4934, 0.7476, 0.2108], ["N", 0.603, 0.86, 0.4242], ["O", 0.134, 0.7266, 0.9298], ["Al", 0.8661, 0.8307, 0.0451], ["O", 0.3156, 0.921, 0.4883], ["O", 0.8298, 0.7546, 0.5324], ["Al", 0.761, 0.2138, 0.9334], ["O", 0.2994, 0.6997, 0.6027], ["O", 0.1173, 0.5747, 0.1372], ["O", 0.9541, 0.9601, 0.9864], ["N", 0.0026, 0.6539, 0.3627], ["Hf", 0.976, 0.6576, 0.5375], ["O", 0.1863, 0.869, 0.1018], ["N", 0.7597, 0.0768, 0.8204], ["Al", 0.6402, 0.1331, 0.2021], ["O", 0.345, 0.9226, 0.2559], ["O", 0.6551, 0.4757, 0.6827], ["Al", 0.2453, 0.8484, 0.6083], ["O", 0.7154, 0.7938, 0.7796], ["O", 0.59, 0.3545, 0.4483], ["O", 0.1005, 0.0563, 0.5248], ["Hf", 0.9622, 0.5131, 0.2465], ["O", 0.5045, 0.2711, 0.7708], ["Hf", 0.9623, 0.9627, 0.6034], ["Al", 0.7239, 0.987, 0.4524], ["O", 0.8475, 0.2199, 0.5449]]}, "run_times": ["r²SCAN and HSE06 on the channel in our DFT code, 2 runs (3 to 12 atoms): 8 to 30 s each on 16 vCPUs (AMD EPYC, Intel Xeon).", "melt and quench of the film with PET-MAD, 16 runs (144 atoms): 1,880 to 2,794 s each on 4 vCPUs (AMD EPYC).", "relaxation of the sheet on the film with PET-MAD and D3, 16 runs (180 atoms): 492 to 664 s each on 4 vCPUs (AMD EPYC).", "r²SCAN+rVV10 relaxation of the stack in our DFT code, 16 runs (180 atoms): 69 to 248 s each on 16 vCPUs (AMD EPYC, Intel Xeon).", "melt, quench and vibrations of the glass with PET-MAD, on its energy's gradient, 6 runs (115 atoms): 2,411 to 4,238 s each on 4 vCPUs (AMD EPYC, Intel Xeon).", "r²SCAN relaxation of the glass in our DFT code, 6 runs (115 atoms): 141 to 398 s each on 16 vCPUs (AMD EPYC, Intel Xeon).", "levels of the glass in our DFT code, once with HSE06 and twice with dielectric-dependent PBE0, 6 runs (115 atoms): 273 to 461 s each on 16 vCPUs (AMD EPYC)."]}